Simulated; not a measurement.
{"formula": "La2O3", "space_group": "Ia-3", "property": "Bader charges", "method": {"name": "r²SCAN, with Bader's analysis of the density", "program": "our DFT code", "known_error": "In our tests on over 100 crystals, our DFT code's and VASP's mean charges of an element differed by 0.01 e in the median, and by about 0.3 e at most, in perchlorates, where our DFT code's match a calculation with all the electrons."}, "notes": ["A Bader charge is not an oxidation state: in a salt it's usually smaller, and in an alloy it also counts how the atoms share the space.", "Our own script averages the atoms' charges, and gives any maximum of the density on a bond between two like atoms of a non-metal or metalloid to those atoms.", "The remaining notes are on the crystal's structure and ground state.", "The gap in r²SCAN is typically 20 to 30% too narrow, by our tests."], "values": {"mean_charges_e": {"La": 2.1, "O": -1.4}, "mean_basin_volumes_Å3": {"La": 20.2, "O": 17.2}}, "structure": {"cell": {"a": 11.38}, "sites": [["La", "8a", 0, 0, 0], ["La", "24d", 0.2789, 0, 0.25], ["O", "48e", 0.102, 0.1392, 0.6285]], "relaxed_in": "r²SCAN", "starting_structure": "a calculated one from the Materials Project"}, "ground_state": {"method": "r²SCAN", "program": "our DFT code", "energy_above_hull_meV_per_atom": 0, "magnetic_order": "none"}, "run_times": {"this_property": ["Our DFT code, r²SCAN single point with Bader charges (40 atoms, 4×4×4 k-mesh): 12 s on 16 vCPUs (AMD EPYC)."]}}